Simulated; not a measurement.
{"formula": "TmScO2Se", "space_group": "P2_1/m", "property": "orbital make-up of the electronic states", "method": {"name": "r²SCAN, with Löwdin's projections of the states", "program": "our DFT code", "known_error": "In our tests on 61 crystals, our DFT code and VASP agreed within 0.05 eV on a centre and 1 point on a share nine times in ten, but another choice of orbitals often changes a share by 10 to 60% of itself, and typically moves a centre by 0.1 eV, or by 0.3 for an early metal's d and 0.7 for a metal's p."}, "notes": ["Our DFT code projects the states on free atoms' orbitals, made orthogonal by Löwdin's method, and our own script averages over energy, so counts and shares are approximate.", "A shell's centre is the mean energy of the middle 80% of its filled states, over all its element's atoms, and its marks are the means around their 10% and 90% points. Its count includes its share of the bonds, so a formally empty shell has one too.", "What a shell has below the lowest energy that is counted, as in the 2s bands of N, O and F, is left out, so its count can be short.", "Energies are from the valence-band top, and states are counted down to −12 eV. A shell may have gaps between its marks, so its centre is a mean and needn't be a level. Weight in a distant band can pull a mark far out, and the centre too.", "The shares of the highest filled and the lowest empty state are means over any states that are degenerate with them. Those within 0.3 eV can differ, since a flatter band nearby can outweigh that state.", "The rest of the states lies in shells that aren't named, such as most elements' outer s, or in no orbital, as between the atoms. Most metals' empty p shells aren't projected on, so their neighbours' counts and shares take in part of that weight.", "The d shells of Tm and Sc are wide enough to take in part of the neighbours' states, so their weight in the filled states can be too high.", "These states are calculated without spin–orbit coupling, which would split Se 4p.", "The remaining notes are on the crystal's structure and ground state.", "Tm is calculated as trivalent, with its 4f electrons held in the core, so their moment and levels are left out. Its PAW file is pslibrary's, regenerated with an added f projector that was set by agreement with VASP.", "Tm's empty 4f level may really lie below the conduction band, and narrow the gap.", "The gap in r²SCAN is usually too narrow, unless a real 4f level lies inside it."], "structure": {"cell": {"a": 6.27, "b": 3.886, "c": 7.23, "beta": 109.51}, "sites": [["Tm", "2e", 0.1843, 0.25, 0.4306], ["Sc", "2e", 0.1609, 0.25, 0.9231], ["O", "2e", 0.9744, 0.25, 0.1089], ["O", "2e", 0.983, 0.25, 0.6294], ["Se", "2e", 0.5364, 0.25, 0.2563]], "relaxed_in": "r²SCAN", "starting_structure": "a calculated one from the Alexandria database"}, "values": {"filled_shells": {"Tm 5d": {"electrons_per_atom": 1.4, "centre_eV": -3.71, "lower_mark_eV": -7.6, "upper_mark_eV": -1.3}, "Sc 3d": {"electrons_per_atom": 1.3, "centre_eV": -3.63, "lower_mark_eV": -5.3, "upper_mark_eV": -1.5}, "O 2p": {"electrons_per_atom": 4.9, "centre_eV": -3.73, "lower_mark_eV": -5.0, "upper_mark_eV": -2.1}, "Se 4p": {"electrons_per_atom": 4.9, "centre_eV": -1.63, "lower_mark_eV": -3.3, "upper_mark_eV": -0.7}}, "shares_within_0.3_eV_of_the_valence_band_top_percent": {"Se 4p": 85, "Tm 5d": 6, "O 2p": 5, "Sc 3d": 3, "the rest": 1}, "shares_within_0.3_eV_of_the_conduction_band_bottom_percent": {"Sc 3d": 46, "Tm 5d": 35, "O 2p": 5, "Se 4p": 1, "the rest": 14}, "shares_of_the_highest_filled_state_percent": {"Se 4p": 86, "Tm 5d": 6, "O 2p": 4, "Sc 3d": 3, "the rest": 1}, "shares_of_the_lowest_empty_state_percent": {"Tm 5d": 42, "Sc 3d": 38, "O 2p": 5, "the rest": 15}}, "ground_state": {"method": "r²SCAN", "program": "our DFT code", "energy_above_hull_meV_per_atom": 0, "magnetic_order_without_4f_moments": "none"}, "run_times": {"this_property": ["Our DFT code, r²SCAN single point with density of states (10 atoms, 140 k-points, 1,120-point k-mesh for the density of states): 12 s on 16 vCPUs (AMD EPYC)."]}}